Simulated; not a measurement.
{"series": "the dangling bond left at site 163 in a stack of Si₃N₄ on the polar faces of Al₀.₂₅Ga₀.₇₅N, and in stacks of the same bonding, by the channel's share of Al", "what_changes": "the channel's share of Al", "about": "These values are gathered from the members' own records, and the series may have further members that aren't given here. A pair of members is compared in the methods that have both. The methods disagree on it if two put it in opposite orders, each by more than any stated margin, and it's otherwise too close to tell if one is within that margin. Signs are counted likewise. A percentage is null where the mean size is within the margin. Agreement between methods doesn't show that they're right.", "quantities": [{"quantity": "the level 0/−1, in eV over the valence edge that each member names", "methods_and_checks": ["Plane-wave PAW DFT, with waves that fade out about a cutoff of 510 eV and end at 561, the one k-point (¼, ¼, ¼) and 0.01 eV of Gaussian smearing. The meta-GGA r²SCAN and the screened hybrid HSE06 each relaxed all the atoms, at a fixed lattice. Each cell is a periodic stack of 200 to 350 atoms or so, and a charge's images are corrected for in a model of layered dielectrics. Each charge has the lowest form that a search found near that site with the charge kept at the defect. Where a level lies outside the stack's gap, one of its charges is only metastable, and may lie several eV over a form that gives its carrier to the bands. A layer's band edges are calculated apart, in the same functional on a k-mesh, and lined up by the potential at its inner atoms. They are the bulk material's, and lack a thin layer's confinement, though a monolayer's are those of the lone sheet. A crystal's have r²SCAN's shift from spin–orbit coupling, which nothing else has, and a glass's lie in the tails of its bands. Against 10 measured levels of dangling bonds at Si and SiC under SiO₂, HSE06 was 0.58 eV off on average (28% of the gap). That failed our check, as it did no better between like cases than predicting no change. On Si its +1/0 levels were on average 0.31 eV too low (28%), and its 0/−1 levels 0.13 eV too high (12%). On SiC those of a C adatom over a second-layer C, which may not be the measured centre, were 2.01 eV too high (62%). On the hollow site, which was tried afterwards, its +1/0 level was 0.43 eV too low (13%), and its 0/−1 level 0.92 eV too high (28%). Against 46 measured levels of main-group defects in bulk crystals, placed in the middle of such stacks' channels, HSE06 gave a value for 43, and was 0.13 eV off on average (7% of the gap). That missed our marks, but beat predicting no change between like cases. Against 24 measured levels of transition metals placed likewise, HSE06 was 0.18 eV off on average (13% of the gap). That passed our check. Against 9 measured levels in insulators, which are less surely assigned, HSE06 gave a value for 7, and was 0.54 eV off on average (8% of the insulator's calculated gap), mostly too low. That missed our marks, but beat predicting no change between like cases. Against 36 measured valence offsets at insulators, HSE06 was 0.73 eV off on average (36% of their size), mostly too low. That missed our marks, but beat predicting no change between like cases. HSE06's isotropic hyperfine couplings were a median of 22% from 9 measured ones. That missed our marks, but beat predicting no change between like cases."], "members": [{"member": "0%: a dangling bond on N, backed by three Ga, 1.1 Å into the GaN from interface 2, the N face, (000-1), of GaN under Si₃N₄ (at H163), from the valence edge of GaN", "HSE06": 1.37, "HISS": 1.81, "TASK": 0.84, "r²SCAN": 0.87}, {"member": "25%: a dangling bond on N, backed by two Ga and one Al, 1.1 Å into the Al₀.₂₅Ga₀.₇₅N from interface 2, the N face, (000-1), of Al₀.₂₅Ga₀.₇₅N under Si₃N₄ (at H163), from the valence edge of Al₀.₂₅Ga₀.₇₅N", "HSE06": 1.52, "HISS": 1.98, "TASK": 0.98, "r²SCAN": 1.02}], "agreement": {"margin": 0.05, "HISS against HSE06": {"on_each_member's_sign": {"agree": 2, "disagree": 0}, "on_each_pair's_order": {"agree": 1, "disagree": 0}, "mean_difference": 0.45, "mean_absolute_difference_as_percent_of_the_mean_size": 31.1, "mean_absolute_difference_in_changes_between_members_as_percent_of_their_mean_size": 13.3}, "TASK against HSE06": {"on_each_member's_sign": {"agree": 2, "disagree": 0}, "on_each_pair's_order": {"agree": 1, "disagree": 0}, "mean_difference": -0.535, "mean_absolute_difference_as_percent_of_the_mean_size": 37.0, "mean_absolute_difference_in_changes_between_members_as_percent_of_their_mean_size": 6.7}, "r²SCAN against HSE06": {"on_each_member's_sign": {"agree": 2, "disagree": 0}, "on_each_pair's_order": {"agree": 1, "disagree": 0}, "mean_difference": -0.5, "mean_absolute_difference_as_percent_of_the_mean_size": 34.6, "mean_absolute_difference_in_changes_between_members_as_percent_of_their_mean_size": 0.0}}}, {"quantity": "the formation energy of charge 0, in eV, from the site with its H, with atoms exchanged with their elements", "methods_and_checks": ["Plane-wave PAW DFT, with waves that fade out about a cutoff of 510 eV and end at 561, the one k-point (¼, ¼, ¼) and 0.01 eV of Gaussian smearing. The meta-GGA r²SCAN and the screened hybrid HSE06 each relaxed all the atoms, at a fixed lattice. Each cell is a periodic stack of 200 to 350 atoms or so, and a charge's images are corrected for in a model of layered dielectrics. Each charge has the lowest form that a search found near that site with the charge kept at the defect. Where a level lies outside the stack's gap, one of its charges is only metastable, and may lie several eV over a form that gives its carrier to the bands. A layer's band edges are calculated apart, in the same functional on a k-mesh, and lined up by the potential at its inner atoms. They are the bulk material's, and lack a thin layer's confinement, though a monolayer's are those of the lone sheet. A crystal's have r²SCAN's shift from spin–orbit coupling, which nothing else has, and a glass's lie in the tails of its bands. Against 10 measured levels of dangling bonds at Si and SiC under SiO₂, HSE06 was 0.58 eV off on average (28% of the gap). That failed our check, as it did no better between like cases than predicting no change. On Si its +1/0 levels were on average 0.31 eV too low (28%), and its 0/−1 levels 0.13 eV too high (12%). On SiC those of a C adatom over a second-layer C, which may not be the measured centre, were 2.01 eV too high (62%). On the hollow site, which was tried afterwards, its +1/0 level was 0.43 eV too low (13%), and its 0/−1 level 0.92 eV too high (28%). Against 46 measured levels of main-group defects in bulk crystals, placed in the middle of such stacks' channels, HSE06 gave a value for 43, and was 0.13 eV off on average (7% of the gap). That missed our marks, but beat predicting no change between like cases. Against 24 measured levels of transition metals placed likewise, HSE06 was 0.18 eV off on average (13% of the gap). That passed our check. Against 9 measured levels in insulators, which are less surely assigned, HSE06 gave a value for 7, and was 0.54 eV off on average (8% of the insulator's calculated gap), mostly too low. That missed our marks, but beat predicting no change between like cases. Against 36 measured valence offsets at insulators, HSE06 was 0.73 eV off on average (36% of their size), mostly too low. That missed our marks, but beat predicting no change between like cases. HSE06's isotropic hyperfine couplings were a median of 22% from 9 measured ones. That missed our marks, but beat predicting no change between like cases."], "members": [{"member": "0%: a dangling bond on N, backed by three Ga, 1.1 Å into the GaN from interface 2, the N face, (000-1), of GaN under Si₃N₄ (at H163), from the valence edge of GaN", "HSE06": 2.64, "HISS": 2.67, "r²SCAN": 2.49}, {"member": "25%: a dangling bond on N, backed by two Ga and one Al, 1.1 Å into the Al₀.₂₅Ga₀.₇₅N from interface 2, the N face, (000-1), of Al₀.₂₅Ga₀.₇₅N under Si₃N₄ (at H163), from the valence edge of Al₀.₂₅Ga₀.₇₅N", "HSE06": 2.61, "HISS": 2.65, "r²SCAN": 2.47}], "agreement": {"margin": 0.05, "all methods": {"on_each_member's_sign": {"agree": 2, "disagree": 0}, "on_each_pair's_order": {"agree": 0, "disagree": 0, "too_close_to_tell": 1}}, "HISS against HSE06": {"on_each_member's_sign": {"agree": 2, "disagree": 0}, "on_each_pair's_order": {"agree": 0, "disagree": 0, "too_close_to_tell": 1}, "mean_difference": 0.035, "mean_absolute_difference_as_percent_of_the_mean_size": 1.3, "mean_absolute_difference_in_changes_between_members_as_percent_of_their_mean_size": null}, "r²SCAN against HSE06": {"on_each_member's_sign": {"agree": 2, "disagree": 0}, "on_each_pair's_order": {"agree": 0, "disagree": 0, "too_close_to_tell": 1}, "mean_difference": -0.145, "mean_absolute_difference_as_percent_of_the_mean_size": 5.5, "mean_absolute_difference_in_changes_between_members_as_percent_of_their_mean_size": null}}}, {"quantity": "the formation energy of charge −1, in eV, from the site with its H, with atoms exchanged with their elements and the Fermi level at the valence edge that each member names", "methods_and_checks": ["Plane-wave PAW DFT, with waves that fade out about a cutoff of 510 eV and end at 561, the one k-point (¼, ¼, ¼) and 0.01 eV of Gaussian smearing. The meta-GGA r²SCAN and the screened hybrid HSE06 each relaxed all the atoms, at a fixed lattice. Each cell is a periodic stack of 200 to 350 atoms or so, and a charge's images are corrected for in a model of layered dielectrics. Each charge has the lowest form that a search found near that site with the charge kept at the defect. Where a level lies outside the stack's gap, one of its charges is only metastable, and may lie several eV over a form that gives its carrier to the bands. A layer's band edges are calculated apart, in the same functional on a k-mesh, and lined up by the potential at its inner atoms. They are the bulk material's, and lack a thin layer's confinement, though a monolayer's are those of the lone sheet. A crystal's have r²SCAN's shift from spin–orbit coupling, which nothing else has, and a glass's lie in the tails of its bands. Against 10 measured levels of dangling bonds at Si and SiC under SiO₂, HSE06 was 0.58 eV off on average (28% of the gap). That failed our check, as it did no better between like cases than predicting no change. On Si its +1/0 levels were on average 0.31 eV too low (28%), and its 0/−1 levels 0.13 eV too high (12%). On SiC those of a C adatom over a second-layer C, which may not be the measured centre, were 2.01 eV too high (62%). On the hollow site, which was tried afterwards, its +1/0 level was 0.43 eV too low (13%), and its 0/−1 level 0.92 eV too high (28%). Against 46 measured levels of main-group defects in bulk crystals, placed in the middle of such stacks' channels, HSE06 gave a value for 43, and was 0.13 eV off on average (7% of the gap). That missed our marks, but beat predicting no change between like cases. Against 24 measured levels of transition metals placed likewise, HSE06 was 0.18 eV off on average (13% of the gap). That passed our check. Against 9 measured levels in insulators, which are less surely assigned, HSE06 gave a value for 7, and was 0.54 eV off on average (8% of the insulator's calculated gap), mostly too low. That missed our marks, but beat predicting no change between like cases. Against 36 measured valence offsets at insulators, HSE06 was 0.73 eV off on average (36% of their size), mostly too low. That missed our marks, but beat predicting no change between like cases. HSE06's isotropic hyperfine couplings were a median of 22% from 9 measured ones. That missed our marks, but beat predicting no change between like cases."], "members": [{"member": "0%: a dangling bond on N, backed by three Ga, 1.1 Å into the GaN from interface 2, the N face, (000-1), of GaN under Si₃N₄ (at H163), from the valence edge of GaN", "HSE06": 4.01, "HISS": 4.48, "r²SCAN": 3.36}, {"member": "25%: a dangling bond on N, backed by two Ga and one Al, 1.1 Å into the Al₀.₂₅Ga₀.₇₅N from interface 2, the N face, (000-1), of Al₀.₂₅Ga₀.₇₅N under Si₃N₄ (at H163), from the valence edge of Al₀.₂₅Ga₀.₇₅N", "HSE06": 4.13, "HISS": 4.63, "r²SCAN": 3.49}], "agreement": {"margin": 0.05, "all methods": {"on_each_member's_sign": {"agree": 2, "disagree": 0}, "on_each_pair's_order": {"agree": 1, "disagree": 0}}, "HISS against HSE06": {"on_each_member's_sign": {"agree": 2, "disagree": 0}, "on_each_pair's_order": {"agree": 1, "disagree": 0}, "mean_difference": 0.485, "mean_absolute_difference_as_percent_of_the_mean_size": 11.9, "mean_absolute_difference_in_changes_between_members_as_percent_of_their_mean_size": 25.0}, "r²SCAN against HSE06": {"on_each_member's_sign": {"agree": 2, "disagree": 0}, "on_each_pair's_order": {"agree": 1, "disagree": 0}, "mean_difference": -0.645, "mean_absolute_difference_as_percent_of_the_mean_size": 15.8, "mean_absolute_difference_in_changes_between_members_as_percent_of_their_mean_size": 8.3}}}]}